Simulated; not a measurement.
{"formula": "ReNClF5", "space_group": "P2_1/m", "property": "band gap under pressure", "method": {"name": "r²SCAN+rVV10, from cells of slightly less and more volume with the shape and atoms relaxed, at 0 K", "program": "dft", "known_error": "In our tests of r²SCAN on nine mostly stiff crystals without moments, the gap's dE/d ln V was on average 1.0 eV from the measured one and its dE/dP 7 meV per GPa, though a soft crystal's error per GPa can be many times that."}, "notes": ["Its molecules, chains or layers are only weakly bound to one another, so the modulus, and any slope per GPa, is rough.", "The slopes leave out spin–orbit coupling, which can change them.", "The remaining notes are on the crystal's structure and ground state.", "In a crystal of molecules, the gap in r²SCAN+rVV10 was typically 35 to 45% narrower than by G₀W₀ in our tests."], "values": {"gap_slope_with_pressure_meV_per_GPa": -93.7, "gap_slope_with_log_volume_eV": 1.26, "least_direct_gap_slope_with_log_volume_eV": 1.21, "hydrostatic_bulk_modulus_GPa": 13.5}, "structure": {"cell": {"a": 4.702, "b": 8.217, "c": 6.345, "beta": 92}, "sites": [["Re", "2e", 0.0199, 0.25, 0.3117], ["N", "2e", 0.2291, 0.25, 0.5408], ["Cl", "2e", 0.4116, 0.25, 0.7526], ["F", "2e", 0.7815, 0.25, 0.0614], ["F", "4f", 0.2336, 0.5935, 0.5954], ["F", "4f", 0.2187, 0.0892, 0.1765]], "relaxed_in": "r²SCAN+rVV10", "starting_structure": "a calculated one from the Materials Project"}, "ground_state": {"method": "r²SCAN+rVV10", "program": "dft", "energy_above_hull_meV_per_atom": 110, "band_gap_eV": 2.08, "band_gap_with_spin_orbit_eV": 2.05, "magnetic_order": "none"}, "notes_on_the_results": {"notes": ["With 2% less and more volume (steps of 0.02 in ln V), and the shape and atoms relaxed, the pressure changes by +0.30 and −0.24 GPa, which is a bulk modulus of 13.5 GPa. Each 1% of volume changes a by 0.33%, b by 0.36% and c by 0.33%, and the angles too.", "The r²SCAN+rVV10 gap changes by −26 meV when squeezed and by +24 meV when stretched, so dE/d ln V is 1.26 eV and dE/dP is −93.7 meV per GPa.", "The least direct gap changes by −25 meV when squeezed and by +24 meV when stretched, so its dE/d ln V is 1.21 eV and its dE/dP is −89.7 meV per GPa."]}, "run_times": {"this_property": ["r²SCAN+rVV10 relaxation in a fixed cell, 9 runs (16 atoms, 144 k-points): from 12 s (4 steps) to 39 s (8 steps) on 16 vCPUs, summing to 4.1 min.", "r²SCAN+rVV10 single point with band energies, 3 runs (16 atoms, 40 k-points, bands at 60 k-points): 9 to 13 s each on 16 vCPUs (Intel Xeon), summing to 33 s.", "Together these used 74 vCPU-minutes."]}}